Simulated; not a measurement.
{"formula": "Mg2AsN3", "space_group": "Cmc2_1", "property": "point defect", "of": {"defect": "Li on Mg's site"}, "method": {"name": "DD-RSH-CAM supercell at one k-point, with the atoms held where r²SCAN left them after a search in PBEsol, and corrected for its size", "program": "VASP 6.6.1, with our DFT code for the band gap and the permittivities, and pydefect 0.10.1 for the correction", "known_error": "Four deep acceptors' levels were 0.4 to 1.2 eV deeper than measured."}, "notes": ["Charges from +1 to −1 were calculated, in a supercell of 72 atoms whose images lie 9.9 Å apart. There, at one mean-value k-point, away from Γ, VASP relaxed ten defect structures with PBEsol, and then, with r²SCAN, the best at each charge that the defect held. A relaxation stops, often at its first step in the second functional, once it is predicted to gain under 4 meV more in the first or 8 meV in the second, and that gain is counted. One that runs out of steps may have up to 50 meV left. The size correction (after Kumagai and Oba) uses a static permittivity of 7.6 to 10.5 by axis.", "VASP then ran DD-RSH-CAM on four of the defect's structures and on the perfect cell, with the atoms held. Those are the states that were stable in r²SCAN or might become so, and the hybrid hasn't tested any other charge. The valence-band top is the perfect cell's highest level, moved by r²SCAN's step from its k-point to the true top, and the gap of 5.0 eV is DD-RSH-CAM's by our DFT code. DD-RSH-CAM's share of exact exchange falls from 100% at short range to 23% at long range, which is the inverse of the crystal's electronic permittivity, and is half way between at 0.4 Å.", "Only the nearest neighbours are listed, so longer bonds may be left out.", "The remaining notes are on the crystal's structure and ground state.", "The gap in r²SCAN is typically 20 to 30% too narrow, by our tests."], "caution": "Some of these results are doubtful; see the notes after them.", "structure": {"cell": {"a": 9.93, "b": 5.745, "c": 5.036}, "sites": [["Mg", "8b", 0.1661, 0.163, 0], ["As", "4a", 0, 0.3334, 0.5005], ["N", "4a", 0, 0.3675, 0.8674], ["N", "8b", 0.1494, 0.1884, 0.4138]], "relaxed_in": "r²SCAN", "starting_structure": "a calculated one, made by putting other elements into a structure from the Materials Project or the Crystallography Open Database and relaxing it with the learned potential PET-OMat"}, "values": {"host_band_gap_eV": 4.95, "stable_charges": [0, -1], "further_charges_may_be_stable": true, "transition_levels": [{"charges": "0/-1", "above_valence_band_eV": 1.52, "below_conduction_band_eV": 3.43}]}, "ground_state": {"method": "r²SCAN", "program": "our DFT code", "energy_above_hull_meV_per_atom": 0, "magnetic_order": "none"}, "notes_on_the_results": {"notes": ["As the Fermi level rises through the gap, the defect's charge goes from 0 to −1. (0/−1) lies 1.52 eV above the valence-band top and 3.43 eV below the conduction-band bottom. No positive state was found to be stable in the gap (but no starting structure put a second hole into the first one's distortion).", "Counting from the valence-band top, the study from r²SCAN's energies, in HSE06's gap of 4.1 eV, has (0/−1) at 1.03 eV. That puts (0/−1) 3.07 eV below HSE06's conduction-band bottom. That study's energy at a charge of 0 isn't plain r²SCAN's, whose self-interaction tends to spread a carrier. The trapped hole's energy is taken from its orbital, as calculated in the same structure without that carrier.", "At a charge of −1, it has 4 N at 2.07 to 2.16 Å, where Mg had 4 N at 2.07 to 2.13 Å. At a charge of 0, with one unpaired electron and 71% of the atoms' spin on one N, it has 4 N at 2.04 to 2.37 Å, where Mg had 4 N at 2.07 to 2.13 Å.", "At a charge of 0, DD-RSH-CAM leaves a force of 0.9 eV/Å, net of any in the perfect cell, on an atom, so that state might gain up to some tenths of an eV by relaxing. With self-interaction taken out, the study in r²SCAN traps a hole 1.03 eV from the valence-band top, at a charge of 0. Methods can differ by half an eV or more on such a carrier, even on one structure."]}, "run_times": {"this_property": ["Our DFT code, r²SCAN DFPT permittivity and Born charges with their ground state (12 atoms, 72 k-points, further k-points of its own for the field's response): 10 s on 16 vCPUs (AMD EPYC).", "Our DFT code, RPA@r²SCAN dielectric matrix at one q-point with its ground state (12 atoms, 4 k-points, 1,289 empty bands, 150 eV screening cutoff): 35 s on 16 vCPUs (Intel Xeon).", "Our DFT code, DD-RSH-CAM single point (12 atoms, 36 k-points): 19 s on 16 vCPUs (AMD EPYC).", "Our DFT code, DD-RSH-CAM's screened stand-in single point with band energies (12 atoms, 36 k-points, bands at 3 k-points): 42 s on 16 vCPUs (Intel Xeon).", "Our DFT code, r²SCAN single point (12 atoms, 72 k-points): 6 s on 4 vCPUs (Intel Xeon 6975P-C).", "Our DFT code, HSE06 single point with band energies (12 atoms, 36 k-points, bands at 3 k-points): 38 s on 16 vCPUs (Intel Xeon).", "Our DFT code, r²SCAN single point with band energies (12 atoms, 126 k-points, bands at 4 k-points): 8 s on 4 vCPUs (AMD EPYC 9R14).", "Our DFT code, r²SCAN DFPT Γ-point phonons, permittivity and Born charges with their ground state (12 atoms, 72 k-points, further k-points of its own for the field's response): 28 s on 16 vCPUs (AMD EPYC).", "pydefect, finite-size charge corrections, 18 runs: 2 to 4 s each on 4 vCPUs, summing to 41 s.", "Its runs, timed or not, include those on the perfect crystal, and the semilocal search for the defect's structures."]}}